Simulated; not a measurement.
{"formula": "RbNaZn2Sb2", "space_group": "P-3m1", "property": "refractive index and optical absorption", "method": {"name": "r²SCAN+rVV10 by independent particles, moved to HSE06's gap, without excitons, local fields, phonons or spin–orbit coupling", "program": "dft", "known_error": "In our tests on 54 crystals with direct gaps over 1.2 eV, it missed the refractive index measured below the gap by 3% on average, while Abbe numbers were about a quarter too high, and absorption near the edge was often only half the measured."}, "notes": ["If p, d or f levels of Sb form a band edge, spin–orbit coupling mixes them, which can brighten a weak or forbidden transition, though not one that parity forbids, and can shrink the spread between polarisations.", "The onsets share the error of HSE06's gap. In our tests on 150 semiconductors to which it gave 1 to 4 eV, HSE06 missed the measured gap by 0.3 eV on average, and was up to about 1 eV too narrow in ionic ones.", "Coordinates of k are in the reciprocal axes of the conventional cell.", "The remaining notes are on the crystal's structure and ground state.", "Without spin–orbit coupling, a narrow gap in r²SCAN+rVV10 of a compound of Sb, Te, Hg or Tl can be too wide as well as too narrow.", "With spin–orbit coupling a gap in r²SCAN+rVV10 is usually too narrow, so it needn't be nearer the real one than the gap without."], "caution": "Some of these results are doubtful; see the notes after them.", "structure": {"cell": {"a": 4.496, "c": 9.842}, "sites": [["Rb", "1a", 0, 0, 0], ["Na", "1b", 0, 0, 0.5], ["Zn", "2d", "1/3", "2/3", 0.2972], ["Sb", "2d", "1/3", "2/3", 0.7224]], "relaxed_in": "r²SCAN+rVV10", "starting_structure": "a calculated one from the Alexandria database"}, "values": {"refractive_index_at_long_wavelengths": 3.07, "electronic_permittivity": 9.41, "refractive_index_at_589_nm": 3.52, "refractive_index_at_589_nm_by_polarisation": {"across c": 3.79, "along c": 2.95}, "birefringence_at_long_wavelengths": 0.801, "birefringence_at_589_nm": 0.846, "abbe_number": null, "onset_of_direct_absorption_at_1_per_μm_eV": 1.58, "onset_above_band_gap_eV": 0.15, "onset_of_direct_absorption_at_10_per_μm_eV": 1.83, "direct_absorption_at_589_nm_per_μm": 12, "efficiency_of_an_ideal_solar_cell_0.5_μm_thick_by_direct_absorption_percent": 28.5}, "ground_state": {"method": "r²SCAN+rVV10", "program": "dft", "energy_above_hull_meV_per_atom": 3, "magnetic_order": "none"}, "notes_on_the_results": {"notes": ["Every transition is moved up by 0.41 eV, which makes the least direct gap 1.43 eV, as in HSE06. That is also its band gap.", "The transition across r²SCAN+rVV10's least direct gap, at a point near k = (0, 0, 0.11), is weak: its Kane energy 2|p|²/m is 0.85 eV, as a mean over polarisations (1.3 across c and 0.00 along c). That is summed over the 2 transitions within about 0.03 eV of the lowest. The first transition at that point whose mean Kane energy is 1 eV or more lies 0.22 eV higher.", "Some polarisation reaches 1 per μm at 1.56 eV, and at 2.35 eV all of them do, a spread of 0.79 eV. By axis, it is first reached at 1.56 eV across c and 2.35 eV along c.", "Up to 8 eV, the mean ε₂, smoothed by 0.1 eV, has peaks of 21 at 3.7 eV and 4.5 at 7.0 eV.", "Light of 589 nm lies above the direct gap, so the index there is the real part of a complex one, which we haven't tested and which can change fast with the wavelength. The mean index rises by 0.2466 from 656 to 486 nm, for an Abbe number of 10.2, which doesn't count, since the crystal absorbs at or near those wavelengths.", "Sunlight (AM1.5G) offers 31.8 mA/cm² above the band gap of 1.43 eV, of which a film 500 nm thick on a mirror, with no reflection at its front, absorbs 27.5. With only the radiative loss of a perfect absorber with that gap, a film's efficiency would be 28.5%.", "Spin–orbit coupling, which is left out, narrows the least direct gap by 0.22 eV, and may move the onsets by as much."]}, "run_times": {"this_property": ["HSE06 single point with band energies (6 atoms, 108 k-points, bands at 5 k-points): 14 s on 16 vCPUs (AMD EPYC).", "r²SCAN+rVV10 single point with independent-particle optics (6 atoms, 144 k-points, 68 bands, k·p interpolation between the k-points): 28 s on 4 vCPUs (Intel Xeon).", "r²SCAN+rVV10 single point with independent-particle optics (6 atoms, 144 k-points, 1 k-point for the optics, 11 empty bands): 15 s on 4 vCPUs (Intel Xeon).", "Together these used 6.6 vCPU-minutes."]}}